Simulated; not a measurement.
{"formula": "Zr4Ru7As6", "space_group": "Im-3m", "property": "plasma frequency and Fermi velocity", "method": {"name": "r²SCAN", "program": "The DFT code and BoltzTraP2 26.3.1", "known_error": "In our tests on 28 metals, its plasma frequencies missed the measured ones by 13% in the median and were mostly too high, most of all in the magnets Fe and FeSn, at 1.7 and 2.6 times the measured."}, "notes": ["BoltzTraP2 interpolated the bands from 511 irreducible k-points. The sums over the Fermi surface are at 300 K, without spin–orbit coupling. The plasma frequency is Drude's, unscreened. All electrons are taken to have one mean free path λ, which isn't calculated. Correlations that make electrons heavier are left out."], "values": {"plasma_frequency_eV": 1.94, "rms_fermi_velocity_1e5_m_per_s": 2.08, "resistivity_times_mean_free_path_1e-16_ohm_m2": 34.2}, "structure": {"cell": {"a": 8.135}, "sites": [["Zr", "8c", 0.25, 0.25, 0.25], ["Ru", "2a", 0, 0, 0], ["Ru", "12d", 0.25, 0, 0.5], ["As", "12e", 0.3147, 0, 0]], "relaxed_in": "r²SCAN", "starting_structure": "a calculated one from the Alexandria database"}, "ground_state": {"method": "r²SCAN", "program": "dft", "energy_above_hull_meV_per_atom": 0, "magnetic_order": "none"}, "notes_on_the_results": {"notes": ["On their own k-mesh, these sums have 0.53 states per eV and atom at the Fermi level."]}, "run_times": {"this_property": ["r²SCAN single point with band energies (17 atoms, 6×6×6 k-mesh, bands at 20 k-points): 23 s on 4 vCPUs (Intel Xeon).", "r²SCAN single point with band energies, 8 runs (17 atoms, 6×6×6 k-mesh): from 6 s (bands at 47 k-points) to 57 s (bands at 511 k-points) on 16 vCPUs, summing to 4.3 min.", "BoltzTraP2, band interpolation and Boltzmann transport, 5 runs (17 atoms, 6 bands): from 3 s (20 irreducible k-points) to 6 s (511 irreducible k-points) on 4 vCPUs (Intel Xeon), summing to 19 s.", "Together these used 72 vCPU-minutes."]}}